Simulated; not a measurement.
{"formula": "Rb5As2Br2", "space_group": "Cmce", "property": "orbital make-up of the electronic states", "method": {"name": "r²SCAN+rVV10, with Löwdin's projections of the states", "program": "our DFT code", "known_error": "In our tests on 61 crystals, our DFT code and VASP agreed within 0.05 eV on a centre and 1 point on a share nine times in ten, but another choice of orbitals often changes a share by 10 to 60% of itself, and typically moves a centre by 0.1 eV, or by 0.3 for an early metal's d and 0.7 for a metal's p."}, "notes": ["Our DFT code projects the states on free atoms' orbitals, made orthogonal by Löwdin's method, and our own script averages over energy, so counts and shares are approximate.", "A shell's centre is the mean energy of the middle 80% of its filled states, over all its element's atoms, and its marks are the means around their 10% and 90% points. Its count includes its share of the bonds, so a formally empty shell has one too.", "Energies are from the valence-band top, and states are counted down to −17 eV. A shell may have gaps between its marks, so its centre is a mean and needn't be a level. Weight in a distant band can pull a mark far out, and the centre too.", "The shares of the highest filled and the lowest empty state are means over any states that are degenerate with them. Those within 0.3 eV can differ, since a flatter band nearby can outweigh that state.", "The rest of the states lies in shells that aren't named, such as most elements' outer s, or in no orbital, as between the atoms. Most metals' empty p shells aren't projected on, so their neighbours' counts and shares take in part of that weight.", "These states are calculated without spin–orbit coupling, which would split Br 4p and Rb 4p.", "The remaining notes are on the crystal's structure and ground state.", "r²SCAN+rVV10 can choose the wrong magnetic order, or give one to a crystal that really has none."], "caution": "The crystal's structure or ground state is in some doubt; see the notes after the results.", "structure": {"cell": {"a": 17.799, "b": 8.672, "c": 8.692}, "sites": [["Rb", "4a", 0, 0, 0], ["Rb", "16g", 0.1398, 0.1748, 0.3266], ["As", "8f", 0, 0.0983, 0.5984], ["Br", "8d", 0.2057, 0, 0]], "relaxed_in": "r²SCAN+rVV10", "starting_structure": "a calculated one from the Alexandria database"}, "values": {"filled_shells": {"Rb 4p": {"electrons_per_atom": 6.0, "centre_eV": -12.4, "lower_mark_eV": -12.7, "upper_mark_eV": -12.2}, "As 4s": {"electrons_per_atom": 1.7, "centre_eV": -9.73, "lower_mark_eV": -12.0, "upper_mark_eV": -7.9}, "As 4p": {"electrons_per_atom": 4.2, "centre_eV": -1.67, "lower_mark_eV": -4.0, "upper_mark_eV": -0.1}, "Br 4p": {"electrons_per_atom": 5.8, "centre_eV": -4.33, "lower_mark_eV": -4.6, "upper_mark_eV": -4.1}}, "shares_within_0.3_eV_of_the_valence_band_top_percent": {"As 4p": 86, "Br 4p": 1, "the rest": 14}, "shares_within_0.3_eV_of_the_conduction_band_bottom_percent": {"As 4p": 86, "the rest": 14}, "shares_of_the_highest_filled_state_percent": {"As 4p": 85, "the rest": 14}, "shares_of_the_lowest_empty_state_percent": {"As 4p": 86, "the rest": 14}}, "ground_state": {"method": "r²SCAN+rVV10", "program": "our DFT code", "energy_above_hull_meV_per_atom": 10, "magnetic_order": "antiferromagnetic"}, "notes_on_the_results": {"notes": ["The highest energy at which Rb 4p holds most of the states is −12.18 eV, and the next band begins 0.95 eV above that.", "The remaining notes are on the crystal's structure and ground state.", "In r²SCAN+rVV10, a gap as narrow as this crystal's is often half the real one, or less."]}, "run_times": {"this_property": ["Our DFT code, r²SCAN+rVV10 single point with density of states (18 atoms, 4×4×4 k-mesh, 7×7×7 k-mesh for the density of states, spin-polarised): 2.6 min on 16 vCPUs (Intel Xeon)."]}}